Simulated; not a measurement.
{"formula": "Mn2PtGa", "space_group": "P4/mmm", "property": "magnetic moments under pressure", "method": {"name": "r²SCAN, from cells of slightly less and more volume with the shape and atoms relaxed, at 0 K", "program": "dft", "known_error": "In our tests of r²SCAN on three strongly magnetic metals, the net moment's fall with pressure was within 12% of the measured one in two of them, but three times too small in YFe₂, and in 29 crystals whose d ln m/d ln V was 1 or more, another meta-GGA found no magnetic order in half, and typically differed by a factor of two in the rest."}, "notes": ["r²SCAN can give V, Cr or Mn moments that are too large, or that the real metal lacks, and may then make it far too soft. In one test, on ten metals in which a third or more of the atoms were of those elements and had at least 1 μB, three bulk moduli were 24 to 43% below the measured ones, and the rest within 18%.", "The values leave out spin–orbit coupling.", "The remaining notes are on the crystal's structure and ground state.", "r²SCAN can give a metal moments that are too large, or that the real one lacks, and can choose the wrong order.", "r²SCAN's large moments on Mn made several metals' volumes over 5% too large in our tests."], "caution": "The crystal's structure or ground state is in some doubt; see the notes after the results.", "structure": {"cell": {"a": 3.886, "c": 3.854}, "sites": [["Mn", "2e", 0, 0.5, 0.5], ["Pt", "1a", 0, 0, 0], ["Ga", "1c", 0.5, 0.5, 0]], "relaxed_in": "r²SCAN", "starting_structure": "a calculated one from the Alexandria database"}, "values": {"log_moment_slope_with_log_volume": 0.58, "hydrostatic_bulk_modulus_GPa": 135}, "ground_state": {"method": "r²SCAN", "program": "dft", "energy_above_hull_meV_per_atom": 0, "magnetic_order": "antiferromagnetic"}, "notes_on_the_results": {"notes": ["With 2% less and more volume (steps of 0.02 in ln V), and the shape and atoms relaxed, in the same magnetic order, the pressure changes by +2.83 and −2.56 GPa, which is a bulk modulus of 135 GPa. Each 1% of volume changes a by 0.40% and c by 0.19%.", "The integral of the spin density's size, which is 2.09 μB per atom, changes by −1.18% when squeezed and by +1.12% when stretched, so d ln m/d ln V is 0.58.", "The remaining notes are on the crystal's structure and ground state.", "In its magnetic order, a distortion shifts atoms by up to 0.02 Å, which is averaged out in the structure that is given."]}, "run_times": {"this_property": ["r²SCAN relaxation in a fixed cell, 7 runs (16 atoms, 400 k-points, spin-polarised): from 33 s (2 steps) to 48 s (3 steps) on 16 vCPUs (AMD EPYC), summing to 4.8 min."]}}